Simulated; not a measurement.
{"material": "amorphous Nb₄₀Ta₃₀Ti₃₀ oxide", "nominal_atomic_percent": {"Nb": 11.94, "O": 70.15, "Ta": 8.96, "Ti": 8.96}, "how_its_cells_were_made": "The learned potential PET-MAD-S 1.6 cooled 6 melts of about 100 atoms (starting temperature 4100 to 4400 K) at 90 to 97 K/ps, with its pressure corrected to DFT's, to 45% of their starting temperature, and then to 300 K in a few ps. VASP, in r²SCAN+rVV10 without spin, then relaxed each glass's atoms and volume at 0 K. Springs kept the hot anions from pairing. So fast a quench leaves more disorder than a real glass has, and the composition may really crystallise or unmix.", "cell": "Number 6 of 6. One cell's values scatter about the glass's.", "atoms_in_the_cell": {"Nb": 13, "O": 73, "Ta": 9, "Ti": 9}, "structure": {"method": "A learned potential's quench, last relaxed in r²SCAN+rVV10 by our DFT code.", "cubic_cell_side_angstrom": 11.081, "positions_angstrom": {"Nb": [[2.05, 4.46, 9.44], [1.07, 8.28, 6.38], [7.19, 2.91, 3.28], [7.83, 9.17, 8.13], [2.13, 4.81, 6.3], [3.68, 6.04, 1.9], [8.81, 7.64, 2.36], [7.97, 3.9, 0.4], [10.79, 9.71, 0.73], [3.78, 7.84, 8.71], [0.91, 1.54, 10.93], [5.61, 0.69, 7.28], [3.74, 10.02, 4.34]], "O": [[8.97, 6.39, 3.87], [2.49, 2.03, 0.6], [10.63, 7.99, 7.57], [4.14, 10.24, 2.48], [7.67, 4.11, 6.94], [9.97, 10.65, 4.68], [3.22, 7.98, 1.19], [6.51, 6.52, 5.27], [1.84, 0.1, 3.96], [10.9, 4.88, 3.09], [1.87, 7.88, 8.47], [8.52, 2.46, 1.58], [5.89, 1.78, 2.19], [8.33, 1.23, 3.64], [0.92, 5.79, 10.54], [0.28, 4.38, 5.88], [1.29, 0.81, 9.13], [1.09, 5.54, 8.07], [4.24, 7.9, 6.96], [1.86, 1.65, 6.25], [8.91, 10.67, 8.54], [9.65, 5.9, 8.94], [6.7, 10.46, 3.19], [7.02, 0.37, 5.93], [4.06, 6.46, 3.63], [6.08, 3.46, 4.64], [10.23, 0.28, 10.82], [7.44, 7.02, 1.39], [7.36, 5.53, 10.09], [10.71, 0.12, 2.3], [0.59, 9.01, 2.31], [3.67, 3.91, 10.31], [2.04, 6.66, 5.91], [3.36, 1.94, 3.12], [3.67, 9.39, 9.86], [7.52, 7.23, 7.54], [6.8, 1.15, 8.77], [4.34, 0.15, 5.59], [1.65, 10.56, 0.45], [3.48, 6.03, 9.29], [2.51, 3.84, 4.72], [10.42, 6.98, 1.61], [1.95, 5.54, 1.74], [9.58, 4.81, 0.5], [0.16, 2.31, 3.93], [1.56, 10.03, 6.95], [10.97, 8.44, 10.42], [8.75, 3.56, 4.34], [5.14, 6.21, 0.53], [5.7, 9.2, 0.64], [4.2, 4.17, 1.88], [5.86, 5.04, 8.19], [4.47, 0.46, 0.51], [5.52, 7.33, 9.48], [9.21, 6.0, 6.22], [8.7, 2.7, 10.01], [6.18, 9.84, 7.99], [2.68, 3.72, 7.76], [4.96, 8.69, 4.66], [9.06, 9.3, 1.38], [6.12, 3.55, 10.82], [3.96, 0.4, 8.13], [7.86, 8.46, 9.94], [10.93, 8.36, 4.98], [5.26, 2.52, 6.99], [7.43, 0.25, 0.29], [8.19, 8.66, 3.91], [8.24, 9.14, 6.2], [11.04, 2.53, 1.2], [2.2, 8.95, 4.7], [0.8, 3.15, 9.89], [7.14, 4.39, 2.13], [4.28, 5.22, 6.11]], "Ta": [[9.96, 4.86, 4.72], [7.95, 5.52, 8.17], [8.33, 0.88, 9.86], [8.08, 10.59, 4.6], [3.38, 9.75, 0.6], [6.02, 10.97, 1.53], [1.92, 2.02, 4.42], [0.14, 6.97, 9.12], [5.23, 5.08, 10.01]], "Ti": [[4.06, 2.4, 1.56], [0.07, 5.37, 1.33], [0.45, 9.9, 3.89], [6.53, 7.75, 10.96], [8.16, 7.35, 5.45], [5.83, 4.1, 6.41], [10.07, 1.74, 2.58], [4.75, 6.93, 5.32], [2.19, 0.5, 7.65]]}}, "density": {"method": "The volume that VASP's r²SCAN+rVV10 gave after the learned potential's quench.", "known_error": "It was 4% from the measured density (root mean square) in 45 oxide glasses and dense films.", "g_per_cm3": 5.41}, "thermal_conductivity": {"method": "Calculated by the harmonic theory of Allen and Feldman, in r²SCAN+rVV10 without spin, by our plane-wave PAW DFT code. That relaxed the cell's atoms again at its volume, to 0.003 eV/Å, and found its force constants by perturbation theory, at 500 eV and Γ. They were interpolated to 4×4×4 wavevectors, with the long-ranged forces of the Born charges. A mode's diffusivity sums its couplings to the others by the heat flux, and we gave that sum's delta function a Gaussian's standard deviation of 1.1 meV, which is four spacings of the lower half of the modes. The modes have Bose–Einstein statistics, and the structure is frozen at every temperature. Anharmonicity, the long free paths of sound waves, any electrons' heat and a film's interfaces are left out.", "known_error": "It usually reads low, and it failed its check on films. For about 55 bulk oxide glasses at room temperature, it gave a median 0.8 of the measured value, and 0.65 to 1.1 for eight in ten. About a quarter of those were measured as diffusivities, which we multiplied by our own heat capacities. For 19 oxide and nitride films the median was 0.8 too, but that range was 0.5 to 1.6, and it predicted the changes between one laboratory's films no better than assuming none. In–Zn and In–Ga–Zn oxides read 0.45 to 0.75, and no oxide of Hf or Zr could be checked. Other temperatures are nearly unchecked, and the cold values can be much lower still, as Si₃N₄'s was at 100 K.", "at_300_k_w_per_m_k": 0.867, "along_x_y_and_z_at_300_k_w_per_m_k": [0.802, 0.874, 0.924], "by_temperature_w_per_m_k": {"100 K": 0.434, "150 K": 0.601, "200 K": 0.719, "250 K": 0.804, "300 K": 0.867, "400 K": 0.949, "500 K": 0.997, "600 K": 1.03}}, "dielectric_response": {"method": "Perturbation theory in r²SCAN+rVV10 by our DFT code, on a shifted 2×2×2 mesh, with the ions' part from the harmonic modes at Γ. One soft mode can dominate that part in a cell.", "known_error": "These weren't themselves checked against measurements. In 356 oxide cells both constants were a median 2% above those of a method in VASP, whose static constant erred by about 25% against measured oxides. That one was 1.6 to 1.8 times too high for five of nine films with much La or Zr, and only 0.4 to 0.6 of the four highest measured constants, those of Nb₂O₅, SrTa₂O₆, LaLuO₃ and a bismuth borate.", "electronic_dielectric_constant": 4.97, "static_dielectric_constant": 32.0, "mean_born_charges_e": {"Nb": 6.55, "O": -2.64, "Ta": 6.47, "Ti": 5.51}}, "run_times": ["r²SCAN+rVV10 relaxation, perturbation theory with a field and Allen–Feldman sums in our DFT code (104 atoms): 610 s on 16 vCPUs (AMD EPYC)."]}